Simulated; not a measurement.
{"formula": "CdZnSe2", "space_group": "P3m1", "property": "point defect", "of": {"defect": "F on Se's site", "site": ["Se", "1b", "1/3", "2/3", 0.8476]}, "method": {"name": "HSE06 supercell at one k-point, with the atoms held where r²SCAN+rVV10 left them after a search in PBEsol, and corrected for its size", "program": "VASP 6.6.1, with our DFT code for the band gap and the permittivities, and pydefect 0.10.1 for the correction"}, "notes": ["Charges from +1 to −1 were calculated, in a supercell of 48 atoms whose images lie 10.7 Å apart. There, at one mean-value k-point, away from Γ, VASP relaxed 14 defect structures with PBEsol, and then, with r²SCAN+rVV10, the best at each charge that the defect held. A relaxation stops, often at its first step in the second functional, once it is predicted to gain under 4 meV more in the first or 8 meV in the second, and that gain is counted. One that runs out of steps may have up to 50 meV left. The size correction (after Kumagai and Oba) uses a static permittivity of 9.5 to 9.7 by axis. Of two sites it is on the one that is lowest at a charge of +1, by 0.29 eV in PBEsol. Its other charges were started only there, and on another site its levels may differ.", "Only the nearest neighbours are listed, so longer bonds may be left out.", "The remaining notes are on the crystal's structure and ground state.", "The gap in r²SCAN+rVV10 is typically 20 to 30% too narrow, by our tests."], "structure": {"cell": {"a": 4.13, "c": 6.857}, "sites": [["Cd", "1a", 0, 0, 0], ["Zn", "1b", "1/3", "2/3", 0.492], ["Se", "1a", 0, 0, 0.3836], ["Se", "1b", "1/3", "2/3", 0.8476]], "relaxed_in": "r²SCAN+rVV10", "starting_structure": "a calculated one from the Open Quantum Materials Database"}, "values": {"host_band_gap_eV": 1.76, "stable_charges": [1, -1], "transition_levels": [{"charges": "+1/-1", "above_valence_band_eV": 1.45, "below_conduction_band_eV": 0.31}]}, "ground_state": {"method": "r²SCAN+rVV10", "program": "our DFT code", "energy_above_hull_meV_per_atom": 29, "magnetic_order": "none"}, "notes_on_the_results": {"notes": ["VASP then ran HSE06 on three of the defect's structures and on the perfect cell, with the atoms held. Those are the states that were stable in r²SCAN or might become so, and the hybrid hasn't tested any other charge. The valence-band top is the perfect cell's highest level, moved by r²SCAN's step from its k-point to the true top, and the gap of 1.8 eV is HSE06's by our DFT code.", "As the Fermi level rises through the gap, the defect's charge goes from +1 to −1. (+1/−1) lies 1.45 eV above the valence-band top and 0.31 eV below the conduction-band bottom. It takes more than one electron at once (negative U), and there the charge 0 lies 0.23 eV higher.", "Counting from the valence-band top, the study from r²SCAN+rVV10's energies, in the same gap, has (+1/−1) at 1.23 eV.", "At a charge of +1, it has 1 Zn at 2.10 Å and 2 Cd at 2.44 Å, where Se had 1 Zn at 2.44 Å and 3 Cd at 2.60 Å (of which 1 Cd is now 3.05 Å away), and lies 0.3 Å off the site. At a charge of −1, it has 1 Zn at 1.91 Å and 3 Cd at 2.54 to 2.64 Å, where Se had 1 Zn at 2.44 Å and 3 Cd at 2.60 Å, and lies 0.9 Å off the site, and 3 Cd atoms have moved 0.7 Å towards the defect's site.", "The remaining notes are on the crystal's structure and ground state.", "Another structure of this formula, one built by analogy in space group I-42d, lies 25 meV per atom below the crystal."], "on_the_method": {"known_error": "Twenty donors' levels were 0.13 eV from measured ones on average, but the eight deeper than 0.1 eV were 0.3 off and the worst 1.2."}}, "run_times": {"this_property": ["Our DFT code, r²SCAN single point, 2 runs (4 atoms): 5 s (144 k-points) and 8 s (450 k-points) on 4 vCPUs (AMD EPYC).", "Our DFT code, r²SCAN single point with band energies, 2 runs (4 atoms, 144 k-points): 7 s (bands at 4 k-points) and 10 s (bands at 82 k-points) on 4 vCPUs (AMD EPYC).", "Our DFT code, HSE06 single point (4 atoms, 196 k-points): 22 s on 16 vCPUs (Intel Xeon).", "Our DFT code, r²SCAN single point with band energies (4 atoms, 240 k-points, bands at 4 k-points): 9 s on 4 vCPUs (Intel Xeon).", "Our DFT code, r²SCAN DFPT Γ-point phonons, permittivity and Born charges with their ground state (4 atoms, 288 k-points, 648-point k-mesh for the density and further k-points of its own for the field's response): 41 s on 16 vCPUs (Intel Xeon).", "pydefect, finite-size charge corrections, 14 runs: 2 to 3 s each on 4 vCPUs, summing to 30 s.", "Its runs, timed or not, include those on the perfect crystal, and the semilocal search for the defect's structures."]}}